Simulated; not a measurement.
{"film": "amorphous In–Ga–Zn oxide (In:Ga:Zn = 1:1:4)", "defect": "one added O", "series": "Added O atoms in amorphous In–Ga–Zn oxide (In:Ga:Zn = 1:1:4), from site to site", "method": "Plane-wave PAW DFT in our DFT code, at the one k-point (¼, ¼, ¼) and at the film's own fixed lattice. r²SCAN found the structures, with the middle of a smooth cutoff at 330 eV in the searches and then at 540 eV. HSE06, DD-PBE0 and HISS are single points at those structures, at 510 eV. DD-PBE0 has 1/ε∞ = 0.272 of exact exchange, by the film's calculated ε∞, and HISS is a double range-separated hybrid. An even number of electrons was relaxed without spin, and then tested for a lower magnetic state in r²SCAN, but in the hybrids only at a peroxide's saddles with a narrow gap. \"HSE06, relaxed\" is no single point, but has each structure converged again in HSE06. At each charge DFT relaxed starting structures about the site. Where a first round of those gave a form of the wanted sort, with an even number of electrons, a learned potential proposed more. The lowest form of that sort was taken, which needn't be the lowest in the cell. Where hops were searched, it then settled, step by step, into any lower minimum that it reaches with its charge kept, either over less than 0.2 eV or, if that minimum is no hop away, by a way no higher than its lowest hop. The film wasn't annealed about it. At −2 the added O is an oxide ion like the rest, and is taken to be the one that is left over when all O are matched to the perfect film's sites by the least movement. At 0 two O are bonded, as a peroxide. The first starts lay within about 3.5 Å of the chosen O, and were followed wherever they relaxed to. The charge −1, which has one hole within 4.2 Å of the added O, was searched from their forms. A single hole counts as trapped if two atoms have at least 0.45 of its spin in r²SCAN, by Hirshfeld's moments. r²SCAN tends to spread a hole, and to distort the film too little about it. It may find none where a hybrid would, and the hybrids' single points may bind one too weakly. That, or a missed form, would make the correlation energy U too low. So a hole was also relaxed in HSE06 directly, with the metals pushed back from one O near the defect, and the spin set there. It began from r²SCAN's lowest minimum, or from the form with no hole, and r²SCAN's starts may include its result. In \"HSE06, relaxed\", levels and comparisons between sites take the lower of the two forms, unless that hole went over 4.2 Å away. Where it's over 0.1 eV the lower, those comparisons leave out the other methods' values that involve this charge, as a film's means always do. They leave out those values in every method where HSE06's hole didn't stay at the defect, and r²SCAN's lies over 0.2 eV above one that spread or went elsewhere. A formation energy has the Fermi level at the same method's conduction edge, counts O from ½O₂ at rest, and has Kumagai and Oba's correction for a charge's images. A level (q/q′) is the Fermi level at which those charges' lowest forms tie. Unless they say otherwise, levels are counted from the same method's conduction edge in the perfect cell, with its atoms at rest, so a positive one is in the band. The valence edge is that cell's highest filled level, and a level under it means that the holes would rather be in the band. Two charges' forms may lie at different places, and what is calculated from both then includes the energy of that move. The edges are from a 2×2×2 mesh through Γ. Electrons that spread over more than a quarter of the atoms are the band's, and give no value. Atoms' charges and spins, lengths and harmonic wavenumbers are r²SCAN's, the last with all but the defect's own atoms held. A free energy adds the ideal gases, those atoms' modes and an O₂'s spin states, less the chosen O's three modes for each O of the film that those atoms include or replace, and no other change in the film's vibrations or edges. To see whether the glass itself had relaxed, each of r²SCAN's forms was undone and relaxed, which can miss a gain. A form one hop away wasn't, and may include one. It's the end of a hop that was recorded, and others may end lower. In, Ga and Zn count as bonded to O, F or N within 2.65, 2.35 and 2.5 Å, and to Cl within 0.35 more. Two anions are bonded within 2.1 Å, or 2.3 with Cl. A metal's count of O leaves out an added O₂. Its bond to O is broken or made if it passes that length by 0.15 Å on both sides. Coordinates are in Å from the middle of the defect's anions, or from the O that has most of a lone hole, as are a form's distances to the chosen site and to other forms. The film's change leaves out any atom that is added or taken out, with its bonds.", "film's_making": "The film is modelled by 6 cubic, periodic and stoichiometric cells of 156 atoms, with no surface and no hydrogen of their own. A learned potential cooled each from a melt, at 10 K/ps from 1,900 to 700 K, at no pressure. 2 more of this film's cells were dropped for beginning to crystallise. r²SCAN relaxed the cells to zero pressure, though a cube keeps a shear stress of about 1 GPa, and aged them: it put a vacancy (neutral, and +2) or a proton at each O, or a hydride beside each metal atom, relaxed, undid that and relaxed again, and kept any form that was over 0.04 eV lower with no O–O or metal–metal bond. A wider search can still find lower ones. A sputtered or ALD film isn't made so, and its structure may differ.", "known_errors": "At 30 sites of ten such defects in three compositions, r²SCAN's search was repeated with up to twice the starts and other random shakes. Of their 55 forms, 51 kept their energy within 0.05 eV. The other four differed by 0.3 to 0.5 eV (20 to 35% of r²SCAN's mean gap), two each way, so a search can miss a lower form. In cells four times as large, relaxed again in r²SCAN at the lower cutoff and with no new search, 55 formation energies moved by 0.13 eV, and 39 levels by 0.12 (root mean squares; both about 9% of that gap). Those of charged added O, of two holes and of two trapped electrons moved by up to 0.5. At the same structures, 16 r²SCAN levels differed in VASP by 0.04 eV, and 47 formation energies by 0.08 (root mean squares; 3 and 6% of that gap). From each method's conduction edge, 27 two-electron levels of added O, and of N, F or Cl in an O's place, lay on average 0.60 eV higher in r²SCAN than in the RPA with G₀W₀'s edge, and 0.42 higher in HSE06 (20 and 14% of G₀W₀'s gap). DD-PBE0's and HISS's differed from the RPA's by 2 and 4% of it (root mean squares).", "lab_check": "No energy or level of this defect in an amorphous film was compared with a measurement, so those and their trends with composition are unchecked. We found no sound measured energy of a peroxide of In, Ga or Zn. In crystals, the enthalpies of making Li₂O₂, SrO₂ and BaO₂ from their metals' oxides and O₂ were compared with measured ones, at 298 K and with r²SCAN's harmonic modes. HSE06's were too high by 0.29 eV for each added O (a root mean square; 49% of their size), which misses our bar of 0.2 eV, DD-PBE0's by 49%, HISS's by 41% and r²SCAN's by 27%. HSE06's changes between metals were off by 17% of the measured changes, within our bar of 50%. HSE06's gap of amorphous InGaZnO₄ is 21% under measured ones, and DD-PBE0's and HISS's are 8 to 9% over.", "cell": {"atoms": "In12 Ga12 Zn48 O84", "side_Å": 12.49, "film's_density_g/cm³": 5.7}, "site": "cell 1, site 103, an O that was chosen at random, apart from its cell's others", "cell's_gap_eV": {"r²SCAN": 1.2, "HSE06": 2.38, "DD-PBE0": 3.29, "HISS": 3.28, "HSE06, relaxed": 2.43}, "calculated_static_permittivity_in_the_correction": 12.2, "charges": [{"charge": "0", "starting_structures": "48", "it_is": "a peroxide ion", "bonds": ["O–O at 1.493 Å"], "its_anions": [{"atom": "O", "its_metals_(and_how_many_O_each_has)": "Zn at 2.02 Å (5 O), Zn at 2.06 Å (4 O), In at 2.62 Å (5 O)", "Bader_charge_e": -0.72}, {"atom": "O", "its_metals_(and_how_many_O_each_has)": "Zn at 2.03 Å (4 O), Zn at 2.05 Å (4 O), Zn at 2.10 Å (5 O)", "Bader_charge_e": -0.72}], "from_the_chosen_site_Å": 0.25, "film's_change": {"furthest_move": "O by 0.78 Å", "move_over_0.5_Å": "1 O", "bonds_broken": "2 Zn–O"}, "atoms_within_3.5_Å_xyz": "O -0.59 -0.25 0.38; O 0.59 0.25 -0.38; Zn -0.21 -2.23 0.34; Zn 0.02 -0.22 -2.27; Zn 0.59 2.30 -0.40; Zn -2.11 1.13 0.21; Zn 2.24 0.26 0.92; O 1.82 -1.86 1.04; O 1.63 2.25 1.25; O -1.32 2.80 -0.49; In -1.36 -0.64 2.86; O -1.45 -1.46 -2.56; O -0.26 1.54 -3.02; O -2.71 0.68 2.00; O -2.36 -2.48 -0.35; O -3.16 0.55 -1.29; O -0.85 -2.59 2.19", "its_own_atoms'_wavenumbers_cm⁻¹": [861, 434, 414, 372, 251, 217], "formation_energy_eV": {"r²SCAN": 0.59, "HSE06": 0.76, "DD-PBE0": 0.75, "HISS": 0.65, "HSE06, relaxed": 0.75}, "to_add_for_a_free_energy_eV": {"against": "0.2 bar of O₂"}}, {"charge": "−1", "starting_structures": "8", "its_anions": [{"atom": "O", "its_metals_(and_how_many_O_each_has)": "Zn at 1.98 Å (4 O), Zn at 2.04 Å (5 O), Zn at 2.15 Å (5 O), Zn at 2.17 Å (5 O)", "Bader_charge_e": -1.09, "spin": 0.37}], "atoms_with_at_least_0.1_of_the_hole's_spin": [{"atom": "O", "its_metals_(and_how_many_O_each_has)": "Zn at 1.91 Å (4 O), Zn at 1.94 Å (4 O), Zn at 2.02 Å (5 O)", "Bader_charge_e": -1.04, "spin": 0.41, "is_the_defect's_own_atom": false}, {"atom": "O", "its_metals_(and_how_many_O_each_has)": "Zn at 1.98 Å (4 O), Zn at 2.04 Å (5 O), Zn at 2.15 Å (5 O), Zn at 2.17 Å (5 O)", "Bader_charge_e": -1.09, "spin": 0.37, "from_the_first_Å": 2.38, "is_the_defect's_own_atom": true}], "from_the_chosen_site_Å": 5.45, "film's_change": {"furthest_move": "O by 1.00 Å", "move_over_0.5_Å": "1 O", "bonds_broken": "1 Zn–O"}, "atoms_within_3.5_Å_xyz": "O 0.00 0.00 0.00; Zn 0.02 0.14 -1.97; Zn -1.98 0.45 -0.19; Zn 1.37 -0.59 1.55; Zn 1.15 1.84 0.02; O -0.39 -1.55 1.75; Zn -1.03 -2.42 0.15; O 1.77 1.11 -1.74; O -1.35 1.55 -1.83; O 1.75 1.32 1.82; O -1.99 1.32 1.61; Zn -1.24 -0.16 2.74; O -2.43 -1.52 -0.93; O 2.91 -1.21 0.34; O -0.10 3.33 0.18; O 0.42 -3.22 -1.00; O 0.56 -1.26 -3.14; Zn 3.24 -0.02 -1.22", "formation_energy_eV": {"r²SCAN": -0.04, "HSE06": 0.28, "DD-PBE0": -0.1, "HISS": -0.04, "HSE06, relaxed": 0.21}, "of_which_the_images'_correction_in_r²SCAN_eV": 0.12, "the_hole_as_it_relaxed_in_HSE06_directly,_with_that_method's_lengths_and_spins": {"its_anions": [{"atom": "O", "its_metals_(and_how_many_O_each_has)": "Zn at 1.99 Å (4 O), Zn at 2.03 Å (5 O), Zn at 2.18 Å (5 O), Zn at 2.26 Å (5 O)", "spin": 0.39}], "atoms_with_at_least_0.1_of_the_hole's_spin": [{"atom": "O", "its_metals_(and_how_many_O_each_has)": "Zn at 1.92 Å (4 O), Zn at 1.96 Å (4 O), Zn at 2.04 Å (5 O)", "spin": 0.52, "is_the_defect's_own_atom": false}, {"atom": "O", "its_metals_(and_how_many_O_each_has)": "Zn at 1.99 Å (4 O), Zn at 2.03 Å (5 O), Zn at 2.18 Å (5 O), Zn at 2.26 Å (5 O)", "spin": 0.39, "from_the_first_Å": 2.25, "is_the_defect's_own_atom": true}], "from_the_chosen_site_Å": 5.49, "from_the_other_charges'_forms_Å": {"0": 5.3, "−2": 2.7}, "film's_change": {"furthest_move": "O by 0.94 Å", "move_over_0.5_Å": "1 O", "bonds_broken": "1 Zn–O"}, "formation_energy_eV": {"HSE06, relaxed": 0.21}}}, {"charge": "−2", "starting_structures": "39", "it_is": "an oxide ion", "its_anions": [{"atom": "O", "its_metals_(and_how_many_O_each_has)": "Zn at 1.91 Å (4 O), Zn at 1.97 Å (5 O), Zn at 2.08 Å (5 O), Zn at 2.23 Å (5 O)", "Bader_charge_e": -1.25}], "from_the_chosen_site_Å": 7.68, "film's_change": {"furthest_move": "O by 1.37 Å", "move_over_0.5_Å": "1 O", "bonds_broken": "1 Zn–O", "bonds_made": "2 Zn–O"}, "atoms_within_3.5_Å_xyz": "O 0.00 0.00 0.00; Zn -0.89 1.55 0.68; Zn -0.61 -0.50 -1.80; Zn 1.61 1.21 -0.52; Zn 1.54 -1.10 1.16; O 2.17 0.72 1.41; O 0.32 1.71 -2.09; O 1.77 -2.22 -0.46; O -1.26 -2.44 -1.53; Zn 0.16 -3.21 -0.40; Zn 2.34 -1.11 -2.01; O -2.88 1.20 1.08; O -1.58 -0.90 2.80; O 0.74 -1.38 -3.07; O -0.06 2.80 2.03", "its_own_atoms'_wavenumbers_cm⁻¹": [510, 419, 337], "highest_filled_Kohn–Sham_level,_where_it's_over_the_valence_edge_and_lies_at_the_defect,_from_the_conduction_edge_eV": {"r²SCAN": -0.48, "HSE06": -1.58, "DD-PBE0": -2.48, "HISS": -2.43, "HSE06, relaxed": -1.62}, "formation_energy_eV": {"r²SCAN": -0.54, "HSE06": -0.64, "DD-PBE0": -1.42, "HISS": -1.4, "HSE06, relaxed": -0.69}, "of_which_the_images'_correction_in_r²SCAN_eV": 0.46, "to_add_for_a_free_energy_eV": {"against": "0.2 bar of O₂", "250 °C": 0.53}}], "between_the_charges'_forms_in_r²SCAN_Å": {"0 and −1": 5.2, "0 and −2": 7.5, "−1 and −2": 2.8}, "levels_from_the_conduction_edge_eV": {"(0/−2)": {"r²SCAN": -0.56, "HSE06": -0.7, "DD-PBE0": -1.08, "HISS": -1.02, "HSE06, relaxed": -0.72}, "(0/−1)": {"r²SCAN": -0.63, "HSE06": -0.49, "DD-PBE0": -0.85, "HISS": -0.69, "HSE06, relaxed": -0.54}, "(−1/−2)": {"r²SCAN": -0.5, "HSE06": -0.92, "DD-PBE0": -1.32, "HISS": -1.36, "HSE06, relaxed": -0.9}}, "those_levels_over_the_valence_edge_eV": {"(0/−2)": {"r²SCAN": 0.63, "HSE06": 1.68, "DD-PBE0": 2.21, "HISS": 2.26, "HSE06, relaxed": 1.7}, "(0/−1)": {"r²SCAN": 0.57, "HSE06": 1.89, "DD-PBE0": 2.45, "HISS": 2.59, "HSE06, relaxed": 1.88}, "(−1/−2)": {"r²SCAN": 0.7, "HSE06": 1.46, "DD-PBE0": 1.98, "HISS": 1.92, "HSE06, relaxed": 1.53}}, "correlation_energy_U,_the_second_electron's_level_less_the_first's_eV": {"r²SCAN": 0.13, "HSE06": -0.43, "DD-PBE0": -0.47, "HISS": -0.67, "HSE06, relaxed": -0.35}, "stablest_of_these_charges_at_the_conduction_edge,_before_any_hop": {"r²SCAN": "−2", "HSE06": "−2", "DD-PBE0": "−2", "HISS": "−2", "HSE06, relaxed": "−2"}, "those_methods_agree_on_it": true, "note_on_the_runs": "A run of rough relaxations has up to four, with the time of all and the steps of the longest.", "run_times": ["rough r²SCAN relaxations of a search, in our DFT code, 35 runs (156 to 157 atoms): 135 to 2,360 s each on 4 vCPUs (AMD EPYC, Intel Xeon).", "relaxations with a learned potential, and not DFT, 2 runs (157 atoms): 6 to 7 s each on one shared H100.", "r²SCAN relaxation and single point, in our DFT code, 3 runs (157 atoms): 141 to 260 s each on 8 vCPUs (AMD EPYC).", "single points in HSE06, DD-PBE0, HISS, with the search for lower states, in our DFT code, 3 runs (157 atoms): 39 to 114 s each on one H100.", "HSE06 relaxation and single point, in our DFT code, 4 runs (157 atoms): 22 to 53 s each on one H100.", "r²SCAN force constants by finite differences, in our DFT code, 3 runs (156 to 157 atoms): 149 to 1,069 s each on 8 vCPUs (AMD EPYC, Intel Xeon).", "the molecule O₂ in each method, in our DFT code (2 atoms): 50 s on one H200.", "rough r²SCAN relaxations of a search, in our DFT code (156 atoms): 11 s on one H200.", "r²SCAN relaxation and single point, in our DFT code (156 atoms): 15 s on one H200.", "single points in HSE06, DD-PBE0, HISS, with the search for lower states, in our DFT code (156 atoms): 35 s on one H200.", "HSE06 relaxation and single point, in our DFT code (156 atoms): 19 s on one H200.", "single points in r²SCAN, HSE06, DD-PBE0, HISS, with the search for lower states, in our DFT code (156 atoms): 98 s on one H200.", "single points in HSE06, with the search for lower states, in our DFT code (156 atoms): 32 s on one H200."]}